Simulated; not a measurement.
{"property": "capture of carriers at a defect's level", "host": "monoclinic HfO₂", "formula": "HfO2", "space_group": "P2_1/c", "defect": "Si on a site of Hf next to Sn on a site of Hf", "symbol": "Si_Hf–Sn_Hf", "level": "(0/-1)", "method": "Every value is calculated by DFT, and not measured, in our plane-wave PAW DFT code. Each is under its method's name: the screened hybrid HSE06; DD-r²SCAN, which is r²SCAN with a share of 1/ε∞ = 0.22 of unscreened exact exchange; the middle-range hybrid HISS; or plain r²SCAN, whose gap is too narrow. The cell has 144 sites, on r²SCAN's lattice, with one mean-value k-point and smooth cutoffs centred on 510 eV (HSE06 and HISS) and 540 eV (DD-r²SCAN and r²SCAN). Each charge's start came from a search of many sites, shapes and spins in r²SCAN and HSE06, on an earlier build. HSE06 relaxed those starts. To find two states that a downhill path joins, one charge's structure is then given the other charge and relaxed. Each method relaxed both states at those spins, and followed each along the line through the minima, with closed shells kept unpolarised. Lower electronic states were searched for at both minima's structures, and not at the other points. The points take a looser SCF tolerance than the default, which moved a test's energy by under 0.2 meV. Where the carrier leaves its orbital on the defect, the difference of the two curves is extended as a straight line. Levels have Kumagai and Oba's correction (Phys. Rev. B 89, 195205), and count from that method's own band edges. The ions beyond the cell are added, as a second vibration that a point charge displaces, to the relaxation energies, Huang–Rhys factors, light, barriers and cross-sections. Cross-sections follow Alkauskas, Yan and Van de Walle (Phys. Rev. B 90, 075202), on each method's anharmonic curves. All take HSE06's electron–phonon coupling with the bands within 26 meV of the edge, uncorrected for the cell's charge, and a point charge's Sommerfeld factor at HSE06's harmonic mean mass. That analysis is by our own code. There is no spin–orbit coupling, dispersion term, vibrational entropy or narrowing of the gap by vibrations.", "lab_check": {"result": "This kind missed most of the marks that were set before it was compared with measurements. Only its levels passed. The figures are HSE06's, mostly for Si, Ge and GaN, and no gate oxide or silicon nitride was checked.", "levels": "Passed in HSE06 and DD-r²SCAN, and missed in the other two. 55 of 57 were found, and missed by 0.13 eV on average (10% of the gap), and by up to 0.67. DD-r²SCAN's missed by 0.13, HISS's by 0.18 and r²SCAN's by 0.28. Differences within a host missed by 0.14 eV, which is 90% of their mean size, though those over 0.2 eV had the right sign in 93% of pairs. The only three in oxides (Ga₂O₃ and ZnO) were all about 0.4 eV too shallow (34 to 71% of their depth). HSE06's gaps of GaN and AlN are 8% too narrow, and the other hybrids' 5 to 16% too wide. Oxides' gaps may be further off.", "relaxation_energies": "Missed. 20 were too large by 0.17 eV on average (53% of the measured mean), as an offset and not a factor, and the other hybrids' were larger still. In GaN about 0.07 eV of that comes from how the measured ones are defined. Changes within a host were good to 28%, and those over 0.1 eV had the right sign in 96% of pairs. Ten phonon energies were 37% too low, largely as they leave out the ions beyond the cell.", "light": "Missed. All 16 energies were too low, by 0.45 eV on average (17%; DD-r²SCAN's missed by 12% and HISS's by 11%) and by up to 1.3 in ZnO, though changes over 0.2 eV within a host all had the right sign. Ten widths in GaN were within 11% on average, but their order was unreliable.", "cross_sections": "Missed badly. 30 of 44 got a value. The 16 that release under three times their relaxation energy were off by a median factor of 10, and by up to 10⁵. The other 14 were off by a median factor of about 6,000, and by up to 10¹⁰ or more, nearly all too low, as were all 7 at attractive centres.", "barriers": "Missed. The cross-sections' own had a value for only 11, which missed by 0.02 eV on average, or as much as their size. Of the 16 classical barriers on the curves, 8 were under 0.1 eV, and the rest were 0.12 to 2.3 eV. So a high barrier or a small cross-section here doesn't show that the real capture is slow."}, "known_error": "A random sample, of 69 levels of 25 defects, was repeated in HSE06 in a cell about twice as large, at one k-point. In gaps over 2 eV the levels moved by 0.3% of the gap on average, the relaxation energies by 1.5% of their mean and the barriers by 5% of theirs. In narrower gaps those were 1.3%, 7% and 27%, the last mostly in a few cases. Cross-sections typically moved under twofold, but at worst by over 10⁵ (in Ge). By the later, fuller set of those repeats, about one in nine distances between the minima, and one in seven Huang–Rhys factors, moved by 10% or more. Searching 26 crossings in all coordinates changed their barriers by about 20% of their mean, and lowered 5 by over 0.1 eV. In a small cell, VASP's HSE06 repeated 172 sums of the two relaxation energies to 0.3% of their mean in the wider gaps, and to 0.5% in the narrower. In one more it ended in another electronic state, and was 55% higher. A barrier that rests on an extended curve is rough. Searching 61 defects again, with three times the random moves, found a lower state at 7 of their 183 stable charges (4%).", "definitions": "Q is the mass-weighted distance along the straight line from the higher charge's minimum (x = 0) to the lower's (x = 1). A charge's relaxation energy is its energy at the other's structure above its own minimum. Its phonon energy is from the cell's curvature along Q about that minimum, and its Huang–Rhys factor counts the phonons in its relaxation. A barrier on the curves is the least classical energy at which the two states meet, with the carrier at its band's edge. Tunnelling or a crossing off the line can make a real activation energy far lower, and a repulsive centre's field adds to it. Marcus's is (released − λ)²/4λ, for the mean relaxation energy λ, where the two are within twofold. A capture is inverted if it releases more than the final charge's relaxation energy. Light's energies are vertical ones, between the level and that band's edge. They're given where they lie in the gap and both charges keep the carrier on the defect, and don't show that it glows. A width is at half height, for a Gaussian. It takes one vibration along the line for all those in the cell, and so is narrower than they would give wherever soft and stiff ones both take part. A cross-section is for direct capture by many phonons alone, into one final structure, and is the coefficient over √(3kT/m), with the density-of-states mass. It leaves out capture through excited or hydrogen-like states, other vibrations, Auger capture and light, so a real one can be far larger. The carrier is taken to be in its band, though many oxides trap holes by themselves. A host's atom between the sites, with an empty site beside it, has sometimes just swung aside by about 1 Å, with its bonds whole. A small v is a vacancy.", "notes_with_values_in_HSE06_unless_they_name_another_method": ["In this host HSE06 traps a hole with no defect, about 0.11 eV from its band's edge. So a defect binds one only by as much as its level is deeper than that.", "Some of these results are doubtful; see the notes after them."], "band_gap_eV": {"HSE06": 5.72, "DD-r²SCAN": 6.58, "HISS": 6.58, "r²SCAN": 4.59}, "level_above_valence_band_eV": {"HSE06": 4.43, "DD-r²SCAN": 4.96, "HISS": 5.19, "r²SCAN": 3.64}, "distance_between_the_minima_u½Å": {"HSE06": 2.4, "DD-r²SCAN": 2.48, "HISS": 2.5, "r²SCAN": 2.32}, "longest_move_of_an_atom_Å": {"HSE06": 0.28, "DD-r²SCAN": 0.29, "HISS": 0.3, "r²SCAN": 0.27}, "part_of_each_relaxation_energy_from_ions_beyond_the_cell_eV": 0.28, "states": [{"charge": 0, "net_spin_μB": 0, "structure_in_HSE06": "One Si lies 0.52 Å from a 7-fold site of Hf, with 4 O at 1.64 to 1.72 Å. One Sn lies on a 7-fold site of Hf, with 6 O at 2.00 to 2.36 Å. Those two atoms are 3.94 Å apart.", "relaxation_energy_eV": {"HSE06": 1.47, "DD-r²SCAN": 1.57, "HISS": 1.67, "r²SCAN": 1.35}, "phonon_energy_meV": {"HSE06": 45, "DD-r²SCAN": 46, "HISS": 47, "r²SCAN": 44}, "Huang_Rhys_factor": {"HSE06": 30.0, "DD-r²SCAN": 32.0, "HISS": 33.0, "r²SCAN": 28.0}}, {"charge": -1, "net_spin_μB": 1, "structure_in_HSE06": "One Si lies 0.51 Å from a 7-fold site of Hf, with 4 O at 1.65 to 1.71 Å. One Sn lies on a 7-fold site of Hf, with 6 O at 2.05 to 2.43 Å. Those two atoms are 3.92 Å apart.", "relaxation_is_a_rough_one_from_an_extended_curve_in": "r²SCAN", "relaxation_energy_eV": {"HSE06": 1.34, "DD-r²SCAN": 1.44, "HISS": 1.53, "r²SCAN": 1.22}, "phonon_energy_meV": {"HSE06": 41, "DD-r²SCAN": 41, "HISS": 42, "r²SCAN": 39}, "Huang_Rhys_factor": {"HSE06": 29.0, "DD-r²SCAN": 32.0, "HISS": 33.0, "r²SCAN": 27.0}}], "electron_capture": {"reaction": "Si_Hf–Sn_Hf(0) + e⁻ → Si_Hf–Sn_Hf(-1)", "centre": "neutral", "energy_released_eV": {"HSE06": 1.29, "DD-r²SCAN": 1.62, "HISS": 1.39, "r²SCAN": 0.95}, "barrier_rests_on_an_extended_curve_in": "DD-r²SCAN and r²SCAN", "barrier_on_the_curves_eV": {"HSE06": 0.0, "DD-r²SCAN": 0.01, "HISS": 0.0, "r²SCAN": 0.02}, "Marcus's_barrier_eV": {"HSE06": 0.0, "DD-r²SCAN": 0.0, "HISS": 0.01, "r²SCAN": 0.02}, "emitted_light_eV": {"DD-r²SCAN": 0.18}, "absorbed_light_that_frees_the_carrier_eV": {"HSE06": 2.75, "DD-r²SCAN": 3.19, "HISS": 3.06, "r²SCAN": 2.3}, "direct_multiphonon_cross_section_at_300_K_cm²": {"HSE06": 1.2e-14, "DD-r²SCAN": 1.1e-14, "HISS": 1.1e-14, "r²SCAN": 6.2e-15}, "its_range_among_the_hybrids_in_decades": 0.0, "in_HSE06": {"coupling_eV_per_u½Å": 0.029, "coupling_taken_at": "Si_Hf–Sn_Hf(-1)", "Sommerfeld_factor_at_300_K": 1.0, "coefficient_at_300_K_cm³_per_s": 1.2e-07, "cross_section_cm²": {"150 K": 1.9e-14, "450 K": 8.9e-15}, "its_activation_energy_near_300_K_eV": -0.02}}, "hole_capture": {"reaction": "Si_Hf–Sn_Hf(-1) + h⁺ → Si_Hf–Sn_Hf(0)", "centre": "attractive", "energy_released_eV": {"HSE06": 4.43, "DD-r²SCAN": 4.96, "HISS": 5.19, "r²SCAN": 3.64}, "barrier_on_the_curves_eV": {"DD-r²SCAN": "over 2.5", "HISS": "over 2.5"}, "Marcus's_barrier_eV": {"HSE06": 1.64, "DD-r²SCAN": 1.98, "HISS": 2.02, "r²SCAN": 1.08}, "emitted_light_eV": {"HSE06": 2.97, "DD-r²SCAN": 3.39, "HISS": 3.52, "r²SCAN": 2.29}, "its_width_at_0_K_eV": {"HSE06": 0.61, "DD-r²SCAN": 0.62, "HISS": 0.64, "r²SCAN": 0.59}, "absorbed_light_that_frees_the_carrier_eV": {"DD-r²SCAN": 6.4}, "doubts_on_the_cross_section": "In HSE06 the capture releases over three times its relaxation energy, where one vibration gives far too little, and other routes usually take over. An attractive centre often captures much faster through its hydrogen-like states.", "direct_multiphonon_cross_section_at_300_K_cm²": {"HSE06": "under 1e-24", "DD-r²SCAN": "under 1e-24", "HISS": "under 1e-24", "r²SCAN": 4e-24}, "in_HSE06": {"coupling_eV_per_u½Å": 0.018, "coupling_taken_at": "Si_Hf–Sn_Hf(0)", "Sommerfeld_factor_at_300_K": 15.0}}, "agreement_between_methods": {"the_level_lies": {"in the gap's upper half": "HSE06, DD-r²SCAN, HISS and r²SCAN"}, "the_lower_barrier_on_the_curves_is": {"the electron's": "HSE06, DD-r²SCAN, HISS and r²SCAN"}, "the_electron's_capture_is": {"not inverted": "HSE06, HISS and r²SCAN", "inverted": "DD-r²SCAN"}, "the_hole's_capture_is": {"inverted": "HSE06, DD-r²SCAN, HISS and r²SCAN"}, "range_of_λ_among_the_hybrids_as_percent_of_its_mean": 13}, "atoms_in_HSE06": {"orbital_that_takes_the_carrier": "By Löwdin's projections at x = 0.5 and one k-point, which can make like atoms differ, it has 46% on Sn1 (mostly s), 9% on O7 (mostly p) and 7% on O8 (mostly p), and 3% on the half of the atoms that is furthest from the defect.", "bonds_and_near_distances_that_change_most_Å_from_0_to_-1": ["O8–Sn1 2.079 → 2.326", "O7–Sn1 2.049 → 2.267", "O7–Hf4 2.403 → 2.185", "Hf1–O8 2.307 → 2.177", "Hf2–O8 2.250 → 2.133", "O7–Hf3 2.315 → 2.212"], "columns": "atom | place at x = 0, in Å from the defect's middle | move to x = 1, in Å | moments at x = 0 and 1, in μB | Bader charges likewise", "nearest_atoms": ["Si1 | -0.01 1.49 1.29 | -0.01 0.03 0.01 | 0.00 0.01 | 3.27 3.27", "Sn1 | 0.01 -1.49 -1.29 | -0.02 0.04 0.03 | 0.00 0.41 | 2.58 2.05", "O1 | 1.26 0.48 1.56 | 0.00 0.02 -0.02 | 0.00 0.00 | -1.53 -1.53", "O2 | 0.58 2.85 0.55 | -0.01 0.03 0.01 | 0.00 0.00 | -1.55 -1.56", "O3 | -1.04 0.58 0.31 | -0.04 0.07 0.04 | 0.00 0.04 | -1.56 -1.57", "O4 | 0.10 2.07 2.90 | 0.01 0.01 0.01 | 0.00 0.00 | -1.52 -1.53", "O5 | 1.08 -2.99 -2.04 | -0.01 -0.02 0.01 | 0.00 0.03 | -1.35 -1.35", "O6 | 1.67 -0.39 -1.00 | 0.09 -0.02 -0.01 | 0.00 0.06 | -1.34 -1.35", "O7 | -0.76 -0.05 -2.54 | -0.01 0.14 -0.21 | 0.00 0.11 | -1.37 -1.39", "O8 | -1.58 -2.44 -0.35 | -0.13 -0.21 0.13 | 0.00 0.09 | -1.38 -1.39", "O9 | 0.70 -2.11 0.59 | 0.00 -0.03 0.07 | 0.00 0.05 | -1.35 -1.35", "O10 | -1.24 -2.57 -2.98 | -0.05 -0.01 -0.02 | 0.00 0.03 | -1.40 -1.39", "O11 | -1.74 -0.11 2.67 | 0.00 -0.01 0.01 | 0.00 0.00 | -1.36 -1.36", "Hf2 | -2.31 -4.05 -1.74 | 0.01 0.00 0.03 | 0.00 0.01 | 2.77 2.77", "Hf3 | -1.90 -1.04 -4.29 | 0.01 0.02 -0.01 | 0.00 0.01 | 2.77 2.76", "O12 | -1.21 -5.05 -0.11 | 0.04 -0.09 0.01 | 0.00 0.01 | -1.41 -1.41", "Hf4 | 0.37 1.56 -3.92 | -0.02 -0.02 -0.01 | 0.00 0.01 | 2.76 2.77"]}, "curves_in_HSE06": {"columns": "x | Q in u½Å | the cell's energy in eV above its own minimum, of Si_Hf–Sn_Hf(0) | of Si_Hf–Sn_Hf(-1). Brackets mark a point that the curve leaves out, as one charge's electrons are changing their state there or before it, and a dash one that wasn't obtained.", "points": ["-1.21 | -2.89 | 2.630 | –", "-0.92 | -2.20 | 1.426 | –", "-0.63 | -1.50 | 0.623 | –", "-0.33 | -0.78 | 0.160 | (1.581)", "0.00 | 0.00 | 0.000 | 1.055", "0.25 | 0.60 | 0.084 | 0.618", "0.50 | 1.20 | 0.320 | 0.280", "0.75 | 1.80 | 0.692 | 0.071", "1.00 | 2.40 | 1.184 | 0.000", "1.35 | 3.24 | 2.063 | 0.140", "1.73 | 4.14 | 3.221 | 0.599", "2.12 | 5.07 | 4.635 | 1.400", "2.52 | 6.04 | 6.355 | 2.605"]}, "host_crystal": {"primitive_cell_Å": ["5.1136 0.0000 -0.0068", "0.0000 5.1816 0.0000", "-0.8647 0.0000 5.2237"], "supercell_matrix": [[-1, 2, -1], [1, 2, 1], [2, -1, -1]], "nearest_image_Å": 12.4, "means_over_directions_in_r²SCAN": {"optical_permittivity": 4.55, "static_permittivity": 17.6, "mean_longitudinal_optical_phonon_meV": 83}, "masses_of_one_band_and_valley_in_HSE06": {"electron": {"density_of_states": 1.6, "harmonic_mean": 1.3}, "hole": {"density_of_states": 3.1, "harmonic_mean": 2.7}}}, "notes_on_the_results": {"notes_with_values_in_HSE06_unless_they_name_another_method": ["This Si_Hf–Sn_Hf(0) lies 0.13 eV above the lowest that was found at that charge, and so is metastable. The level between the two charges' lowest states is at 4.57 eV from the valence band's edge.", "Si_Hf–Sn_Hf(-1) is never the lowest charge (a negative U), by at least 0.31 eV: 0 and -2 are equal at 4.26 eV from the valence band's edge."]}, "run_times": ["HSE06 relaxation and search for lower electronic states in our DFT code, 4 runs (144 atoms): 31 to 42 s each on one H100.", "HSE06 in our DFT code: both charges' relaxations, the points of both curves, and the searches for lower electronic states (144 atoms): 221 s on one H100.", "HSE06 relaxation of the perfect supercell, and band edges in the primitive cell, in our DFT code (144 atoms): 19 s on one H200.", "HSE06 electron–phonon couplings with the band edges in our DFT code (144 atoms): 156 s on one H100.", "DD-r²SCAN in our DFT code: both charges' relaxations, the points of both curves, and the searches for lower electronic states (144 atoms): 264 s on one H100.", "DD-r²SCAN relaxation of the perfect supercell, and band edges in the primitive cell, in our DFT code (144 atoms): 17 s on one H200.", "HISS in our DFT code: both charges' relaxations, the points of both curves, and the searches for lower electronic states (144 atoms): 254 s on one H100.", "HISS relaxation of the perfect supercell, and band edges in the primitive cell, in our DFT code (144 atoms): 49 s on one H200.", "r²SCAN in our DFT code: both charges' relaxations, the points of both curves, and the searches for lower electronic states (144 atoms): 928 s on 32 vCPUs (Intel Xeon 6975P-C).", "r²SCAN relaxation of the perfect supercell, and band edges in the primitive cell, in our DFT code (144 atoms): 20 s on 32 vCPUs (AMD EPYC)."]}